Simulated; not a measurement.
{"formula": "TiN", "space_group": "Fm-3m", "property": "sound speeds, the Debye temperature, and rough estimates of the thermal conductivity", "method": {"name": "Christoffel's equation for sound, starting from the crystal as relaxed in r²SCAN+D4", "program": "dft", "run_in": "r²SCAN+D4", "by_quantity": ["Debye temperature, longitudinal speed of sound, transverse speed of sound: r²SCAN+D4, from the elastic constants"], "in_general": "The elastic constants, from strained cells in the ground state's own method, give the speeds and the Debye temperature. Cahill's model gives the conductivity of a glass, and Slack's formula a rough one for the crystal, with no scattering calculated and the anharmonicity guessed from Poisson's ratio. In our test on 51 measured crystals, with r²SCAN's elastic constants, Slack's was typically off by a factor of 2.6, either way. The ground state's own program gives the stresses. Our own scripts fit the elastic constants to them, and apply the published formulas."}, "structure": {"cell": {"a": 4.22}, "sites": [["Ti", "4a", 0, 0, 0], ["N", "4b", 0.5, 0.5, 0.5]], "relaxed_in": "r²SCAN+D4", "starting_structure": "a measured one from the Crystallography Open Database"}, "values": {"longitudinal_sound_speed_of_a_polycrystal_in_km/s": 10.28, "shear_sound_speed_of_a_polycrystal_in_km/s": 6.16, "Debye_mean_of_the_sound_speeds_in_km/s": 6.8, "highest_sound_speed_in_any_direction_in_km/s": 10.79, "lowest_sound_speed_in_any_direction_in_km/s": 5.78, "acoustic_impedance_of_a_polycrystal_in_MRayl": 56.2, "Debye_temperature_from_the_elastic_constants_in_K": 960, "least_lattice_thermal_conductivity_at_300_K_by_Cahill's_model_in_W/(m_K)": 1.72, "lattice_thermal_conductivity_at_300_K_by_Slack's_formula_in_W/(m_K)": null}, "notes_on_the_results": {"notes": ["Sound, from the elastic constants by the DFT code's r²SCAN+D4: in a polycrystal 10.28 km/s lengthwise and 6.16 in shear, from a bulk modulus of 301 GPa, a shear modulus of 208 GPa and a density of 5.47 g/cm³. Its acoustic impedance is 56.2 MRayl.", "The three waves' speeds in km/s are 10.79, 5.78 and 5.78 along a. Over all directions they range from 5.78 to 10.79.", "Debye temperature: 960 K, from a mean speed of 6.80 km/s, which is over the single crystal's directions and weights the slowest waves most.", "Cahill's model gives 1.72 W/(m K) at 300 K for the conductivity that its lattice would have as a glass, which is roughly the least that it could have.", "In r²SCAN+D4 it is a metal, whose electrons carry and scatter heat, so Slack's estimate is left out.", "A scan of these strained cells with the program dftd4 found no sharp step in D4."]}, "run_times": {"this_calculation": ["r²SCAN+D4 relaxation in a fixed cell for the elastic constants, 2 runs (2 atoms, 27×27×27 k-mesh, 1 step): 7 s each on 16 vCPUs (Intel Xeon).", "r²SCAN+D4 relaxation in a fixed cell for the elastic constants (2 atoms, 27×27×27 k-mesh, 1 step): 8 s on 4 vCPUs (Intel Xeon).", "dftd4, D4 dispersion coefficients under strain (2 atoms): 1 s on 4 vCPUs (Intel Xeon).", "Together these used 4.3 vCPU-minutes."]}}